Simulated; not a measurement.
{"formula": "WMo3", "space_group": "P4/mmm", "property": "Bader charges", "method": {"name": "r²SCAN, with Bader's analysis of the density", "program": "our DFT code", "known_error": "In our tests on over 100 crystals, our DFT code's and VASP's mean charges of an element differed by 0.01 e in the median, and by about 0.3 e at most, in perchlorates, where our DFT code's match a calculation with all the electrons."}, "notes": ["A Bader charge is not an oxidation state: in a salt it's usually smaller, and in an alloy it also counts how the atoms share the space.", "Our own script averages the atoms' charges, and gives any maximum of the density on a bond between two like atoms of a non-metal or metalloid to those atoms.", "Electrons between the atoms, as in an electride, count as an atom's unless the density has a maximum there.", "The values leave out spin–orbit coupling."], "values": {"mean_charges_e": {"W": -0.1, "Mo": 0.03}, "mean_basin_volumes_Å3": {"W": 16.6, "Mo": 15.4}}, "structure": {"cell": {"a": 3.155, "c": 6.31}, "sites": [["W", "1a", 0, 0, 0], ["Mo", "1b", 0, 0, 0.5], ["Mo", "2h", 0.5, 0.5, 0.2506]], "relaxed_in": "r²SCAN", "starting_structure": "a calculated one from the Alexandria database"}, "ground_state": {"method": "r²SCAN", "program": "our DFT code", "energy_above_hull_meV_per_atom": 3, "magnetic_order": "none"}, "run_times": {"this_property": ["Our DFT code, r²SCAN single point with Bader charges (4 atoms, 3,388 k-points): 17 s on 4 vCPUs (AMD EPYC)."]}}